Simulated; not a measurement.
{"formula": "SnO2", "space_group": "Pbcn", "property": "surface energy and band edges", "of": {"face": "(0 1 0)", "termination": "2 O, with Sn at 0.33 Å beneath it as cut"}, "method": {"name": "r²SCAN on a slab, with HSE06 for the band edges that are marked so", "program": "dft", "known_error": "In our tests on ten faces, ionisation energies were on average 0.4 eV off in HSE06 and 0.8 in r²SCAN, and up to 1.1 and 1.7 too low (MgO), and seven faces' affinities 0.3 and 0.4 eV off on average, and up to 0.9 and 1.2; the surface energy is untested."}, "notes": ["The band edges are the crystal's own, and leave out the face's states in the gap.", "The cut breaks 16.1 Sn–O (2.11 Å) bonds per nm², for the two new faces together.", "The slab is bare and stoichiometric. A learned potential (PET-OMat) chose its cut and starting positions, from which r²SCAN relaxed it, with its middle held. A reconstruction may have been missed.", "The values leave out spin–orbit coupling.", "The remaining notes are on the crystal's structure and ground state.", "The gap of an oxide of Zn, Cd, In or tetravalent Sn in r²SCAN is often half the real one."], "values": {"surface_energy_J_per_m2": 1.64, "ionisation_energy_eV": 7.91, "electron_affinity_eV": 5.84, "ionisation_energy_hse06_eV": 8.75, "electron_affinity_hse06_eV": 5.62, "gap_at_face_eV": 1.71, "filled_surface_states_above_valence_top_eV": 0.36, "tensile_surface_stress_averaged_over_directions_N_per_m": 2.3, "outer_atoms_move_out_from_slab_middle_A": {"O": 0.05}}, "measured": ["Measured on SnO2 (P42/mnm): electron affinity 4.8 eV.", "Measured on SnO2 (P42/mnm): ionisation energy 7.9 eV (valence band maximum relative to vacuum).", "Measured on SnO2 (rutile, P42/mnm): ionisation energy 8.5 eV."], "structure": {"cell": {"a": 4.731, "b": 5.745, "c": 5.239}, "sites": [["Sn", "4c", 0, 0.1651, 0.25], ["O", "8d", 0.2298, 0.1077, 0.5789]], "relaxed_in": "r²SCAN", "starting_structure": "a calculated one from the Open Quantum Materials Database", "slab": {"atoms": 36, "thickness_A": 17.2, "surface_cell": {"a": 4.73, "b": 5.24, "gamma": 90.0}}}, "ground_state": {"method": "r²SCAN", "program": "dft", "energy_above_hull_meV_per_atom": 17, "magnetic_order": "none"}, "notes_on_the_results": {"notes": ["The remaining notes are on the crystal's structure and ground state.", "The crystal lies 17 meV per atom above another structure of this formula, one from the Materials Project in space group P4_2/mnm."]}, "run_times": {"this_property": ["The learned potential PET-OMat, first guess at the structure, which DFT may not use (12 atoms): 10 s on 4 vCPUs (Intel Xeon).", "The learned potential PET-OMat, screening and relaxations of candidate slabs, 3 runs (at most 128 atoms): from 39 s (1 face) to 4.9 min (13 faces) on 16 vCPUs, summing to 7.6 min.", "r²SCAN relaxation in a fixed cell (36 atoms, 12 k-points, cell with vacuum, 5 steps): 34 s on 4 vCPUs (AMD EPYC 9R45).", "r²SCAN relaxation in a fixed cell, 7 runs (cell with vacuum): from 7 s (24 atoms, 16 k-points, 5 steps) to 63 s (132 atoms, 4 k-points, 5 steps) on 16 vCPUs (AMD EPYC), summing to 3.8 min.", "r²SCAN single point, 7 runs: from 7 s (12 atoms, 85 k-points) to 53 s (36 atoms, 12 k-points, cell with vacuum) on 4 vCPUs, summing to 2.1 min.", "r²SCAN single point, 8 runs (cell with vacuum): from 13 s (36 atoms, 20 k-points) to 2.9 min (132 atoms, 5 k-points) on 16 vCPUs, summing to 5.7 min.", "r²SCAN single point with band energies, 4 runs (cell with vacuum): from 26 s (36 atoms, 20 k-points, bands at 38 k-points) to 2.8 min (132 atoms, 5 k-points, bands at 13 k-points) on 16 vCPUs (AMD EPYC), summing to 5.1 min.", "r²SCAN single point with band energies, 2 runs (12 atoms, bands at 1 k-point): 6 s (64 k-points) and 6 s (54 k-points) on 4 vCPUs (AMD EPYC).", "HSE06 single point with band energies (12 atoms, 64 k-points, bands at 2 k-points): 26 s on 16 vCPUs (Intel Xeon).", "HSE06 single point, 2 runs (cell with vacuum): 56 s (24 atoms, 9 k-points) and 3.0 min (36 atoms, 6 k-points) on 16 vCPUs (AMD EPYC).", "HSE06 single point, 2 runs (84 atoms, 3 k-points, cell with vacuum): 11 to 17 min each on 32 vCPUs (AMD EPYC).", "Together these used 22 vCPU-hours.", "These runs were for 4 cuts of its faces together."]}}